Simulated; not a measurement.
{"formula": "NaCa2VF8", "space_group": "Cmmm", "property": "band gap", "method": {"name": "HSE06, without phonons or spin–orbit coupling", "program": "dft", "known_error": "In our tests on 44 magnetic insulators of 3d metals, HSE06 missed the measured gap, mostly an edge of absorption, by 0.7 eV on average, and was usually too wide."}, "notes": ["Excitations within a partly filled d shell can absorb light far below this gap.", "Coordinates of k are in the reciprocal axes of the conventional cell.", "The remaining notes are on the crystal's structure and ground state.", "r²SCAN+U can choose the wrong magnetic order, or give one to a crystal that really has none."], "caution": "The crystal's structure or ground state is in some doubt; see the notes after the results.", "values": {"band_gap_eV": 3.63, "gap_type": "direct", "valence_top_at": "Γ", "conduction_bottom_at": "Γ", "least_direct_gap_eV": 3.63, "sizes_of_the_largest_moments_within_atomic_spheres_μB": {"V": 1.54}}, "structure": {"cell": {"a": 7.02, "b": 7.121, "c": 6.932}, "sites": [["Na", "2a", 0, 0, 0], ["Ca", "4l", 0, 0.5, 0.2503], ["V", "2d", 0, 0, 0.5], ["F", "4g", 0.3069, 0, 0], ["F", "4h", 0.2864, 0, 0.5], ["F", "8n", 0, 0.1841, 0.2964]], "relaxed_in": "r²SCAN+U (U = 1 eV on V)", "starting_structure": "a calculated one from the Alexandria database"}, "ground_state": {"method": "r²SCAN+U", "program": "dft", "energy_above_hull_meV_per_atom": 51, "band_gap_eV": 1.86, "magnetic_order": "ferromagnetic", "kind_of_order_is_decided_in_this_method": false}, "notes_on_the_results": {"notes": ["Both edges belong to the majority spin.", "The valence bands are as high at the zone-boundary point k = (0, 0, 0.5), to within 0.01 eV.", "The remaining notes are on the crystal's structure and ground state.", "The magnetic order is undecided, since the lowest states are too close to rank with confidence."]}, "run_times": {"this_property": ["HSE06 single point with band energies (12 atoms, 45 k-points, bands at 6 k-points, spin-polarised): 15 s on 16 vCPUs (Intel Xeon)."]}}